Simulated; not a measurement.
{"formula": "BiICl2", "space_group": "C2/m", "property": "spin–orbit splittings at the band edges", "method": {"name": "r²SCAN with spin–orbit coupling", "program": "dft", "known_error": "In our tests on 11 semiconductors with no atom heavier than tellurium, r²SCAN's split-off energies were typically 5% under the measured ones (in Carrier and Wei, arXiv:cond-mat/0403409), while its gaps are usually too narrow, and its spin splittings have had only one test against measurement (Sakano et al., arXiv:1205.3005)."}, "notes": ["The bands, and so the gap, were made self-consistent with spin–orbit coupling, with no atom moved.", "The crystal has an inversion, which with time reversal keeps every level twofold, so no band's spins are split.", "Coordinates of k are in the reciprocal axes of the conventional cell.", "The remaining notes are on the crystal's structure and ground state.", "Without spin–orbit coupling, the gap in r²SCAN+rVV10 of a compound of Pb, Bi or Po can be far wider than the real one, as it is in PbTe and Bi₂Te₃.", "With spin–orbit coupling a gap in r²SCAN+rVV10 is usually too narrow, so it needn't be nearer the real one than the gap without."], "structure": {"cell": {"a": 6.782, "b": 13.076, "c": 6.478, "beta": 101.18}, "sites": [["Bi", "4g", 0, 0.1644, 0], ["I", "4i", 0.229, 0, 0.2879], ["Cl", "8j", 0.2154, 0.3156, 0.2414]], "relaxed_in": "r²SCAN+rVV10", "starting_structure": "a calculated one, made by putting other elements into a structure from the Materials Project or the Crystallography Open Database and relaxing it with the learned potential PET-OMat"}, "values": {"r²SCAN_gap_without_the_coupling_eV": 2.96, "r²SCAN_gap_with_the_coupling_eV": 1.9, "valence_top_at": "zone-boundary point k = (0, 1, 0)", "conduction_bottom_at": "zone-boundary point k = (0, 0, 0.5)", "valence_spin_splitting_meV": 0, "valence_spin_splitting_coefficient_α_eV_Å": 0, "conduction_spin_splitting_meV": 0, "conduction_spin_splitting_coefficient_α_eV_Å": 0}, "ground_state": {"method": "r²SCAN+rVV10", "program": "dft", "energy_above_hull_meV_per_atom": 24, "magnetic_order": "none"}, "notes_on_the_results": {"notes": ["Without the coupling, the conduction edge at the zone-boundary point k = (0, 0, 0.5) has three levels within 875 meV. With it, the second pair of levels there lies 1.06 eV higher than the first, and the third 1.72 eV higher. The closest fit to one threefold level has a split-off energy of 1.24 eV. That doesn't count as a value, since levels so far apart may be unrelated, and fit by chance.", "Without the coupling, the valence edge isn't a threefold level that lies clear of the other bands, so it gets no split-off energy."]}, "run_times": {"this_property": ["r²SCAN single point, 2 runs (8 atoms): 5 s (36 k-points) and 16 s (135 k-points) on 4 vCPUs (AMD EPYC).", "r²SCAN single point with band energies, 2 runs (8 atoms, 36 k-points): 6 s (bands at 10 k-points) and 18 s (bands at 66 k-points) on 4 vCPUs (AMD EPYC).", "r²SCAN+SOC single point with band energies (8 atoms, 36 k-points, with a search for the band edges over many further k-points): 13 s on 16 vCPUs (AMD EPYC).", "Together these used 6.5 vCPU-minutes."]}}